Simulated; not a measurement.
{"formula": "YMgCuZn", "space_group": "F-43m", "property": "orbital make-up of the electronic states", "method": {"name": "r²SCAN, with Löwdin's projections of the states", "program": "our DFT code", "known_error": "In our tests on 61 crystals, our DFT code and VASP agreed within 0.05 eV on a centre and 1 point on a share nine times in ten, but another choice of orbitals often changes a share by 10 to 60% of itself, and typically moves a centre by 0.1 eV, or by 0.3 for an early metal's d and 0.7 for a metal's p."}, "notes": ["Our DFT code projects the states on free atoms' orbitals, made orthogonal by Löwdin's method, and our own script averages over energy, so counts and shares are approximate.", "A shell's centre is the mean energy of the middle 80% of its filled states, over all its element's atoms, and its marks are the means around their 10% and 90% points. Its count includes its share of the bonds, so a formally empty shell has one too.", "In our tests against measurement (in arXiv:1505.05245 and arXiv:2007.11150), r²SCAN put the d states of Zn and Cd 1.6 to 3.2 eV too high.", "Energies are from the Fermi level, and states are counted down to −12 eV, or −17 for Y 4d and Zn 3d. A shell may have gaps between its marks, so its centre is a mean and needn't be a level. Weight in a distant band can pull a mark far out, and the centre too.", "Densities of states are of both spins, and are converged to about 5%, except beside narrow peaks and in dips. Those at the Fermi level are averaged over about 0.1 eV, so beside a steep edge they take in its tail.", "The rest of the states lies in shells that aren't named, such as most elements' outer s, or in no orbital, as between the atoms. Most metals' empty p shells aren't projected on, so their neighbours' counts and shares take in part of that weight.", "The d shell of Y is wide enough to take in part of the neighbours' states, so its weight in the filled states and at the Fermi level can be too high."], "values": {"filled_shells": {"Y 4d": {"electrons_per_atom": 3.0, "centre_eV": -1.74, "lower_mark_eV": -4.3, "upper_mark_eV": -0.2}, "Cu 3d": {"electrons_per_atom": 9.8, "centre_eV": -2.82, "lower_mark_eV": -3.2, "upper_mark_eV": -2.4}, "Zn 3d": {"electrons_per_atom": 9.9, "centre_eV": -7.28, "lower_mark_eV": -7.3, "upper_mark_eV": -7.2}}, "states_at_the_fermi_level_per_eV_per_atom": 0.44, "mean_states_per_eV_per_atom_in_ranges_from_the_fermi_level": {"−1.5 to 0 eV": 0.53, "−0.3 to 0 eV": 0.66, "0 to 0.3 eV": 0.33, "0 to 1.5 eV": 0.3}, "shares_at_the_fermi_level_percent": {"Y 4d": 56, "Cu 3d": 6, "Zn 3d": 1, "the rest": 38}, "states_at_the_fermi_level_per_eV_per_atom_of_its_element": {"Y 4d": 0.99, "Cu 3d": 0.1, "Zn 3d": 0.01}}, "structure": {"cell": {"a": 6.698}, "sites": [["Y", "4a", 0, 0, 0], ["Mg", "4b", 0.5, 0.5, 0.5], ["Cu", "4c", 0.25, 0.25, 0.25], ["Zn", "4d", 0.75, 0.75, 0.75]], "relaxed_in": "r²SCAN", "starting_structure": "a calculated one from the Alexandria database"}, "ground_state": {"method": "r²SCAN", "program": "our DFT code", "energy_above_hull_meV_per_atom": 22, "magnetic_order": "none"}, "notes_on_the_results": {"notes": ["Within 1.5 eV of the Fermi level the density of states, per eV and atom and averaged over about 0.1 eV, is highest (0.76) at −0.50 eV. It stays above half of that from −0.97 to +0.08 eV. Within 1.5 eV of the Fermi level it is lowest (0.18) at the upper end of that range."]}, "run_times": {"this_property": ["Our DFT code, r²SCAN single point with density of states (4 atoms, 9×9×9 k-mesh, 17×17×17 k-mesh for the density of states): 15 s on 4 vCPUs (AMD EPYC)."]}}